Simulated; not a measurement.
{"formula": "MgS", "space_group": "R3m", "property": "effective masses", "method": {"name": "r²SCAN without spin–orbit coupling or phonons, as the bare bands' conductivity masses, averaged over each edge's carriers at 300 K", "program": "The DFT code and BoltzTraP2 26.3.1", "known_error": "In our tests against HSE06 with spin–orbit coupling, r²SCAN's mean masses were 8% off for the electrons of 12 semiconductors and 13% off for the holes of nine, which were mostly too light."}, "notes": ["A carrier's mass is the harmonic mean over directions.", "The distance to the next band is the least at one k-point, among the states within 0.1 eV of the edge.", "The remaining notes are on the crystal's structure and ground state.", "The gap in r²SCAN is typically 20 to 30% too narrow, by our tests."], "structure": {"cell": {"a": 4.015, "c": 39.012}, "sites": [["Mg", "3a", 0, 0, 0], ["Mg", "3a", 0, 0, 0.1662], ["Mg", "3a", 0, 0, 0.4164], ["Mg", "3a", 0, 0, 0.5831], ["S", "3a", 0, 0, 0.1033], ["S", "3a", 0, 0, 0.3536], ["S", "3a", 0, 0, 0.5201], ["S", "3a", 0, 0, 0.937]], "relaxed_in": "r²SCAN", "starting_structure": "a calculated one from the Alexandria database"}, "values": {"electron_mass_mₑ": 0.29, "electron_masses_by_direction_mₑ": {"in the ab plane": 0.29, "along c": 0.28}, "electron_density_of_states_mass_mₑ": 0.28, "effective_density_of_conduction_states_at_300_K_per_cm3": 3.7e+18, "conduction_bottom_at": "Γ", "distance_to_the_next_conduction_band_eV": 1.18, "hole_mass_mₑ": 1.8, "hole_masses_by_direction_mₑ": {"in the ab plane": 3.0, "along c": 1.0}, "hole_density_of_states_mass_mₑ": 2.8, "effective_density_of_valence_states_at_300_K_per_cm3": 1.2e+20, "valence_top_at": "Γ", "distance_to_the_next_valence_band_eV": 0.0}, "ground_state": {"method": "r²SCAN", "program": "dft", "energy_above_hull_meV_per_atom": 27, "magnetic_order": "none"}, "notes_on_the_results": {"notes": ["The remaining notes are on the crystal's structure and ground state.", "The crystal lies 27 meV per atom above another structure of this formula, a measured one (COD 9008672) in space group Fm-3m."]}, "run_times": {"this_property": ["r²SCAN single point with band energies, 3 runs (8 atoms, 64 k-points): from 12 s (bands at 48 k-points) to 27 s (bands at 150 k-points) on 4 vCPUs (AMD EPYC), summing to 54 s.", "r²SCAN single point with band energies, 3 runs (8 atoms, 64 k-points): from 8 s (bands at 179 k-points) to 12 s (bands at 320 k-points) on 16 vCPUs (AMD EPYC), summing to 28 s.", "BoltzTraP2, band interpolation and Boltzmann transport (8 atoms, 10 bands, 407 irreducible k-points): 33 s on 4 vCPUs (AMD EPYC).", "Together these used 13 vCPU-minutes."]}}